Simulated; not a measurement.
{"formula": "HfTiGa2", "space_group": "P4/mmm", "property": "optical response and colour of a metal", "method": {"name": "r²SCAN", "program": "dft", "known_error": "In our tests on 21 metals, its reflectance near 633 nm missed the measured one by 4 percentage points in the median, but by 19 to 28 in copper, TiN and AuAl₂, and in an earlier test by 38 in VN."}, "notes": ["The spectrum is that of independent particles, without local fields or spin–orbit coupling. The free electrons' damping isn't calculated, but taken as 0.1 eV. The transitions between bands are smeared by 0.1 eV, and their lifetimes, which would smooth peaks and dips, are left out.", "A reflectance is a flat surface's at normal incidence, and the colour is that of its mirror reflection in daylight. They and ε are means over polarisations. The film is free-standing and has that mean ε, and the sunlight is AM1.5G. The sphere is far smaller than the wavelength, and a value for a range is a mean over photon energy. The dip is the lowest clear local minimum from 390 to 750 nm, and its place is only rough.", "These are the figures of the magnetic order that is given, and can change much with that order. The plasma energy and colour can be far off if the moments are false.", "The lowest plasmon is taken as the first energy at which ε₁ rises through zero with an ε₂ under 2, or under 5 if that zero is sharp. The strongest peak of energy loss can lie far higher. Over 8 eV ε₁ often grazes zero, so the plasmon can be many eV wide, and another zero could have counted. Its energy hasn't been tested against measurement."], "caution": "The crystal's structure or ground state is in some doubt; see the notes after the results.", "structure": {"cell": {"a": 4.089, "c": 4.026}, "sites": [["Hf", "1a", 0, 0, 0], ["Ti", "1c", 0.5, 0.5, 0], ["Ga", "2e", 0, 0.5, 0.5]], "relaxed_in": "r²SCAN", "starting_structure": "a calculated one from the Alexandria database"}, "values": {"unscreened_plasma_energy_of_free_electrons_eV": 4.71, "polarisation_of_plasmon_and_onset": "across c", "lowest_plasmon_eV": 17.24, "interband_onset_eV": null, "reflectance_percent": {"450 nm": 46, "550 nm": 46, "633 nm": 50, "650 nm": 50}, "permittivity_at_633_nm": {"ε1": 2.0, "ε2": 17}, "dip_in_reflectance": {"wavelength_nm": 480, "reflectance_percent": 45}, "interband_ε2": {"0.5 eV": 59, "0.75 eV": 29, "1 eV": 18, "1.25 eV": 20, "1.5 eV": 21, "2 eV": 17, "3 eV": 16, "5 eV": 11}, "colour_CIELAB": {"L*": 74, "a*": 2, "b*": 1, "C*": 3}, "sunlight_absorbed_by_an_opaque_piece_percent": 45, "daylight_through_a_10_nm_film_percent": 28, "width_of_hyperbolic_range_eV": null, "absorption_of_a_small_sphere_in_water_um2_per_um3": {"400 to 700 nm": 14, "700 to 1350 nm": 6.4}, "mean_interband_ε2_from_800_to_2500_nm": 26}, "ground_state": {"method": "r²SCAN", "program": "dft", "energy_above_hull_meV_per_atom": 89, "magnetic_order": "antiferromagnetic"}, "notes_on_the_results": {"notes": ["The free electrons' plasma energy is 4.71 eV (4.9 across c and 4.3 along c). The plasmon is given for light polarised across c, where the crystal conducts best. That polarisation's ε₁ first rises through zero at 1.60 eV, but with an ε₂ of 19 that is too damped to count as a plasmon. The lowest zero that is sharp, or has little loss, is the plasmon at 17.24 eV.", "For light polarised across c, the ε₂ of the transitions between bands is already over 1 at 0.3 eV, the lowest energy that is looked at, so no onset is given. A clear window, in which it stays under 1 just above the plasmon, is looked for only where the plasmon lies under 5 eV.", "The absorption of a small sphere of it in water has no strong, clear peak between 0.5 and 5 eV, but rises to 46 μm² per μm³ by 5 eV. The sphere's plasmon needs ε₁ near −3.5 and a small ε₂.", "From 4.99 eV to 6.09 eV, ε₁ is negative for one polarisation and positive for another, and that is the widest of several such stretches. But to count as hyperbolic it has to be larger in size than ε₂ in both, and no such range is 0.05 eV wide. Within that stretch it comes nearest at 5.57 eV, where ε is −3.0 + 13i across c and 2.1 + 8.7i along c.", "The order of its spins splits polarisations that the structure makes alike, so its contrast between polarisations and any hyperbolic range may owe something to that order, and aren't given as values.", "The remaining notes are on the crystal's structure and ground state.", "Only some starts reach its moments, and DFT often gives such a metal moments that the real one lacks, so this one's may not be real."]}, "run_times": {"this_property": ["r²SCAN single point with independent-particle optics (8 atoms, 1,536 k-points, 384-point k-mesh for the optics, 127 bands, k·p interpolation between the k-points, spin-polarised): 2.7 min on 16 vCPUs (Intel Xeon)."]}}